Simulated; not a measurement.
{"formula": "Tb7FeI12", "space_group": "R-3", "property": "effective masses", "method": {"name": "r²SCAN+rVV10 without spin–orbit coupling or phonons, as the bare bands' conductivity masses, averaged over each edge's carriers at 300 K", "program": "Our DFT code and BoltzTraP2 26.3.1", "known_error": "We have no test on magnets, whose masses depend strongly on the functional."}, "notes": ["A carrier's mass is the harmonic mean over directions.", "The distance to the next band is the least at one k-point, among the states within 0.1 eV of the edge.", "The masses are averaged over magnetic domains.", "A density-of-states mass is that of one band with both spins which would hold as many carriers.", "Spin–orbit coupling on its heavy atoms can change the masses markedly.", "Real 4f levels, which are left out, can lie within the gap, and then take the place of a band edge.", "The moments are held in their order, which a real crystal may have lost at 300 K. Another order, even of nearly the same energy, can halve or double a heavy mass.", "Coordinates of k are in the reciprocal axes of the conventional cell.", "The remaining notes are on the crystal's structure and ground state.", "Tb is calculated as trivalent, with its 4f electrons held in the core, so their moment and levels are left out. Its PAW file is pslibrary's, regenerated with an added f projector that was set by agreement with VASP.", "Without a U, the gap in r²SCAN+rVV10 of a compound with moments on an open d shell can be several times too narrow.", "r²SCAN+rVV10 can choose the wrong magnetic order, or give one to a crystal that really has none."], "caution": "Some of these results are doubtful; see the notes after them.", "structure": {"cell": {"a": 15.364, "c": 10.686}, "sites": [["Tb", "3a", 0, 0, 0], ["Tb", "18f", 0.0435, 0.1569, 0.3632], ["Fe", "3b", 0, 0, 0.5], ["I", "18f", 0.0168, 0.5872, 0.1616], ["I", "18f", 0.0509, 0.1815, 0.838]], "relaxed_in": "r²SCAN+rVV10", "starting_structure": "a calculated one from the Materials Project"}, "values": {"electron_mass_mₑ": 1.9, "electron_masses_by_direction_mₑ": {"in the ab plane": 4.6, "along c": 0.89}, "electron_density_of_states_mass_mₑ": 2.7, "effective_density_of_conduction_states_at_300_K_per_cm3": 1.1e+20, "conduction_bottom_at": "zone-boundary point k = (0.5, 0, 0.5)", "distance_to_the_next_conduction_band_of_its_spin_eV": 0.0, "distance_to_the_conduction_bottom_of_the_other_spin_eV": 0.05, "hole_mass_mₑ": 1.8, "hole_masses_by_direction_mₑ": {"in the ab plane": 1.9, "along c": 1.5}, "hole_density_of_states_mass_mₑ": 2.1, "effective_density_of_valence_states_at_300_K_per_cm3": 7.8e+19, "valence_top_at": "near k = (0.28, 0.28, 0)", "distance_to_the_next_valence_band_of_its_spin_eV": 0.06, "distance_to_the_valence_top_of_the_other_spin_eV": 0.15}, "ground_state": {"method": "r²SCAN+rVV10", "program": "our DFT code", "energy_above_hull_meV_per_atom": 0, "magnetic_order_without_4f_moments": "ferrimagnetic", "kind_of_order_is_decided_in_this_method": false}, "notes_on_the_results": {"notes": ["HSE06 puts the valence top at zone-boundary point k = (0.5, 0.5, 0), so the holes' masses may differ from these.", "Spin–orbit coupling, which is left out, may take much of so narrow a gap or invert it, which would make these masses false.", "The real crystal may be a metal, without these band edges.", "The remaining notes are on the crystal's structure and ground state.", "The magnetic order is undecided, since the lowest states are too close to rank with confidence.", "The gap depends on the order: in r²SCAN+rVV10 and on the same k-points, another state, with opposed spins and no net moment, has a gap that is 0.07 eV wider.", "A distortion to a lower symmetry strains the crystal by up to 0.5% and shifts atoms by up to 0.07 Å, which is averaged out in the structure that is given."]}, "run_times": {"this_property": ["Our DFT code, r²SCAN+rVV10 single point with band energies, 6 runs (20 atoms, 4×4×4 k-mesh, spin-polarised): from 1.8 min (bands at 1 k-point) to 4.5 min (bands at 320 k-points) on 16 vCPUs (AMD EPYC), summing to 19 min.", "BoltzTraP2, band interpolation and Boltzmann transport (20 atoms, 10 bands, 568 irreducible k-points): 6 s on 4 vCPUs (AMD EPYC).", "Together these used 5.1 vCPU-hours."]}}